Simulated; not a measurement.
{"formula": "TiTaFe4", "space_group": "F-43m", "property": "orbital make-up of the electronic states", "method": {"name": "r²SCAN, with Löwdin's projections of the states", "program": "our DFT code", "known_error": "In our tests on 61 crystals, our DFT code and VASP agreed within 0.05 eV on a centre and 1 point on a share nine times in ten, but another choice of orbitals often changes a share by 10 to 60% of itself, and typically moves a centre by 0.1 eV, or by 0.3 for an early metal's d and 0.7 for a metal's p."}, "notes": ["Our DFT code projects the states on free atoms' orbitals, made orthogonal by Löwdin's method, and our own script averages over energy, so counts and shares are approximate.", "A shell's centre is the mean energy of the middle 80% of its filled states, over all its element's atoms, and its marks are the means around their 10% and 90% points. Its count includes its share of the bonds, so a formally empty shell has one too.", "Energies are from the Fermi level, and states are counted down to −12 eV, or −17 for Ti 3d and Ta 5d. A shell may have gaps between its marks, so its centre is a mean and needn't be a level. Weight in a distant band can pull a mark far out, and the centre too.", "Densities of states are of both spins, and are converged to about 5%, except beside narrow peaks and in dips. Those at the Fermi level are averaged over about 0.1 eV, so beside a steep edge they take in its tail.", "The rest of the states lies in shells that aren't named, such as most elements' outer s, or in no orbital, as between the atoms. Most metals' empty p shells aren't projected on, so their neighbours' counts and shares take in part of that weight.", "These states are calculated without spin–orbit coupling, which would split Ta 5d.", "The remaining notes are on the crystal's structure and ground state.", "r²SCAN puts the magnetic metals Cr, Fe and Co too low in energy beside many of their compounds, so one that has been made can seem unstable, most of all where that element is among its competing phases.", "r²SCAN can give a metal moments that are too large, or that the real one lacks, and can choose the wrong order."], "caution": "The crystal's structure or ground state is in some doubt; see the notes after the results.", "values": {"filled_shells": {"Ti 3d": {"electrons_per_atom": 2.9, "centre_eV": -2.19, "lower_mark_eV": -4.5, "upper_mark_eV": -0.6}, "Ta 5d": {"electrons_per_atom": 4.1, "centre_eV": -2.75, "lower_mark_eV": -4.8, "upper_mark_eV": -0.9}, "Fe 3d": {"electrons_per_atom": 6.8, "centre_eV": -2.77, "lower_mark_eV": -4.6, "upper_mark_eV": -1.1}}, "states_at_the_fermi_level_per_eV_per_atom": 0.66, "mean_states_per_eV_per_atom_in_ranges_from_the_fermi_level": {"−1.5 to 0 eV": 0.82, "−0.3 to 0 eV": 0.59, "0 to 0.3 eV": 0.89, "0 to 1.5 eV": 1.16}, "shares_at_the_fermi_level_percent": {"Fe 3d": 51, "Ta 5d": 19, "Ti 3d": 18, "the rest": 12}, "states_at_the_fermi_level_per_eV_per_atom_of_its_element": {"Ti 3d": 0.71, "Ta 5d": 0.76, "Fe 3d": 0.51}}, "structure": {"cell": {"a": 6.829}, "sites": [["Ti", "4a", 0, 0, 0], ["Ta", "4c", 0.25, 0.25, 0.25], ["Fe", "16e", 0.6251, 0.6251, 0.6251]], "relaxed_in": "r²SCAN", "starting_structure": "a calculated one from the Alexandria database"}, "ground_state": {"method": "r²SCAN", "program": "our DFT code", "energy_above_hull_meV_per_atom": 7, "magnetic_order": "ferrimagnetic"}, "notes_on_the_results": {"notes": ["Within 1.5 eV of the Fermi level the density of states, per eV and atom and averaged over about 0.1 eV, is highest (1.98) at the lower end of that range. Within 1.5 eV of the Fermi level it is lowest (0.37) at −0.75 eV.", "The remaining notes are on the crystal's structure and ground state.", "Learned potentials relaxed some other structures of this formula and put them higher, and DFT didn't calculate them, so one may still be lower."]}, "run_times": {"this_property": ["Our DFT code, r²SCAN single point with density of states (6 atoms, 9×9×9 k-mesh, 17×17×17 k-mesh for the density of states, spin-polarised): 71 s on 4 vCPUs (AMD EPYC)."]}}